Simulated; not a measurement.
{"formula": "LaPt", "space_group": "Cmcm", "property": "relaxed structure and ground state", "method": {"name": "r²SCAN+rVV10", "program": "dft", "spin_orbit_shift_from": {"band gap": "r²SCAN+rVV10+SOC", "formation energy": "r²SCAN+rVV10+SOC"}, "in_general": "The crystal is relaxed with density functional theory in a plane-wave PAW code, using r²SCAN+rVV10, with spin. That is r²SCAN, a meta-GGA functional, with the nonlocal rVV10 term for dispersion forces. DFT starts from a learned potential's guess (PET-MAD or PET-OMat) where that lies near the starting structure, and from the starting structure too where the guess goes far. A few collinear magnetic orders are tried wherever a moment survives, and the relaxation keeps the starting symmetry unless such an order lowers it. All this is at 0 K, for perfectly ordered crystals, without zero-point energy, spin–orbit coupling or a Hubbard U."}, "values": {"volume_Å3_per_atom": 24.89, "density_g_per_cm3": 11.14, "formation_energy_eV_per_atom": -1.237, "cohesive_energy_eV_per_atom": 6.41, "band_gap_eV": 0.0, "formation_energy_with_spin_orbit_eV_per_atom": -1.199, "band_gap_with_spin_orbit_eV": 0.0, "magnetic_order": "none"}, "structure": {"cell": {"a": 3.964, "b": 11.106, "c": 4.523}, "sites": [["La", "4c", 0, 0.1354, 0.25], ["Pt", "4c", 0, 0.4084, 0.25]], "relaxed_in": "r²SCAN+rVV10", "starting_structure": "a calculated one from the Materials Project", "before_relaxation": {"space_group": "Cmcm", "cell": {"a": 3.985, "b": 11.166, "c": 4.546}, "sites": [["La", "4c", 0, 0.1356, 0.25], ["Pt", "4c", 0, 0.4088, 0.25]]}}, "notes_on_the_results": {"notes": ["Relaxed LaPt: space group Cmcm, 4 atoms in the primitive cell, 24.89 Å³ per atom, 11.14 g/cm³", "Neighbours: La has 7 Pt (1 at 3.03, 4 at 3.05 and 2 at 3.21 Å) and 8 La (2 at 3.76, 4 at 3.94 and 2 at 3.96 Å). Pt has 7 La (1 at 3.03, 4 at 3.05 and 2 at 3.21 Å) and 2 Pt at 3.04 Å.", "Formation energy: −1.237 eV per atom, from double hcp La (space group P6_3/mmc) and fcc Pt (space group Fm-3m).", "Cohesive energy: 6.41 eV per atom, from free atoms. The elements' own are La 4.23, Pt 6.12. The calculated values leave out spin–orbit coupling, which lowers the cohesive energy of this crystal by 0.34 eV per atom, to 6.07. That estimate combines the change in its formation energy with those in the elements' own cohesive energies.", "Magnetism: no moments. No lower state came from starting with parallel or opposed spins.", "Band gap (r²SCAN+rVV10): none, so it is a metal. The density of states at the Fermi level, averaged over about 0.1 eV, is 0.73 per eV per atom.", "In r²SCAN+rVV10 it is a metal with spin–orbit coupling and without it. The coupling lowers the density of states at the Fermi level by 0.03 per eV per atom, to 0.70.", "In r²SCAN+rVV10 the coupling raises the formation energy by 0.038 eV per atom, to −1.199."]}, "run_times": {"this_calculation": ["r²SCAN+rVV10 single point, 9 runs: from 4 s (4 atoms, 320 k-points, light settings) to 15 s (8 atoms, 160 k-points, spin-polarised, light settings) on 4 vCPUs (AMD EPYC), summing to 78 s.", "r²SCAN+rVV10 single point, 2 runs (8 atoms, 192 k-points, spin-polarised, light settings): 12 s each on 16 vCPUs (AMD EPYC).", "r²SCAN+rVV10 relaxation (4 atoms, 420 k-points, 5 steps): 11 s on 4 vCPUs (AMD EPYC).", "r²SCAN+rVV10 relaxation (4 atoms, 2,112 k-points, 6 steps): 50 s on 16 vCPUs (Intel Xeon).", "r²SCAN+rVV10 single point with band energies (4 atoms, 480 k-points, bands at 358 k-points): 8 s on 16 vCPUs (AMD EPYC).", "r²SCAN+rVV10 single point with density of states (4 atoms, 1,755 k-points): 19 s on 16 vCPUs (Intel Xeon).", "r²SCAN+rVV10+SOC single point with density of states (4 atoms, 1,755 k-points): 22 s on 16 vCPUs (AMD EPYC).", "Together these used 39 vCPU-minutes."]}}